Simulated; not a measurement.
{"material": "Ca(111) on V-ended V₃Si(001) (A15 structure)", "family": "metal films on silicides and a germanide", "design": {"metal": "Ca(111)", "substrate": "V3Si(001):V"}, "interface": "Ca(111) on V-ended V₃Si(001) (A15 structure)", "metal_structure": "fcc", "model": "A clean film on a clean face, at 0 K. It is strained to a common cell with at least six of its atoms to a layer, and never to a smaller one or a multiple of that, even where the two lattices match, so it usually meets the face at many different sites. The work of adhesion is the work to part them, or twice the metal's surface energy if that is less. The contact angle follows from it by the Young–Dupré equation.", "method": "r²SCAN+rVV10 with PAW at 450 eV, in the DFT code. The learned potential PET-MAD searched for the face's reconstruction and the film's placing, and DFT relaxed the lowest that it found, with the ceramic's lower half held and the film's outer layers rigid. There is no dipole correction. Each material's crystal and surface energy, and an insulator's band edges, were calculated once beforehand, and aren't among this design's timed runs.", "check_against_measurements": {"summary": "No measurement of wetting was found for these crystals, so the values are unchecked. On insulating oxides and halides, the same method's changes were 0.73 J/m² off, against 0.84 for predicting none.", "properties": {}}, "warnings": ["This face's ending names its highest atoms, or an ionic crystal's highest cation, which needn't make up its whole outer plane."], "caution": "Some of these results are doubtful; see the notes after them.", "work_of_adhesion_J_per_m2": 1.12, "work_to_part_J_per_m2": 2.09, "work_to_part_before_sides_relax_J_per_m2": 2.23, "work_to_part_by_PET_MAD_J_per_m2": 1.81, "given_back_as_sides_relax_J_per_m2": {"film": 0.08, "ceramic": 0.06}, "contact_angle_degrees": 0, "metal_surface_energy_J_per_m2": 0.56, "ceramic_surface_energy_mean_of_both_faces_J_per_m2": 2.97, "first_layer_above_highest_ceramic_atom_angstrom": 2.04, "first_layer_to_nearest_ceramic_atom": {"Ca–V": {"least_angstrom": 2.9, "mean_angstrom": 2.98, "film_atoms": 9, "film_atoms_near_the_least": 9, "near_means_within_angstrom": 0.35}, "Ca–Si": {"least_angstrom": 3.1, "mean_angstrom": 3.62, "film_atoms": 9, "film_atoms_near_the_least": 5, "near_means_within_angstrom": 0.35}}, "in_the_top_angstrom_of_a_cell_of_the_bare_face": "1 V", "area_angstrom2": 109.0, "film_principal_strains": [-0.0284, -0.0651], "angle_as_laid_between_film_shortest_in_plane_bond_and_face_shortest_repeat_degrees": 15.9, "k_mesh": [4, 2, 1], "crystals": ["V₃Si is indexed in Pm-3n, with a = 4.668 Å, as DFT relaxed it. It started from the Crystallography Open Database's entry 2300555, which PET-MAD relaxed first."], "structure_relaxed_by_PET_MAD": {"cell_angstrom": [[4.668, 4.668, 0.0], [-9.337, 14.005, 0.0], [0.0, 0.0, 30.837]], "elements": ["V", "V", "V", "V", "V", "V", "V", "V", "V", "V", "Si", "Si", "Si", "Si", "Si", "V", "V", "V", "V", "V", "V", "V", "V", "V", "V", "V", "V", "V", "V", "V", "Si", "Si", "Si", "Si", "Si", "V", "V", "V", "V", "V", "V", "V", "V", "V", "V", "V", "V", "V", "V", "V", "Si", "Si", "Si", "Si", "Si", "V", "V", "V", "V", "V", "V", "V", "V", "V", "V", "V", "V", "V", "V", "V", "Si", "Si", "Si", "Si", "Si", "V", "V", "V", "V", "V", "Ca", "Ca", "Ca", "Ca", "Ca", "Ca", "Ca", "Ca", "Ca", "Ca", "Ca", "Ca", "Ca", "Ca", "Ca", "Ca", "Ca", "Ca", "Ca", "Ca", "Ca", "Ca", "Ca", "Ca", "Ca", "Ca", "Ca", "Ca", "Ca", "Ca", "Ca", "Ca", "Ca", "Ca", "Ca", "Ca"], "positions_angstrom": [[-2.335, 12.852, 5.627], [-7.003, 12.852, 5.627], [2.333, 3.515, 5.627], [-2.335, 3.515, 5.627], [-2.335, 8.184, 5.627], [-2.335, 10.489, 5.628], [-2.335, 15.158, 5.628], [-7.004, 15.158, 5.628], [2.333, 5.821, 5.628], [-2.335, 5.821, 5.628], [-4.669, 9.337, 5.5], [-4.669, 14.005, 5.5], [4.667, 4.668, 5.5], [-0.001, 4.668, 5.5], [-0.001, 9.337, 5.5], [-4.67, 11.671, 6.493], [-4.67, 16.34, 6.493], [-0.001, 2.334, 6.493], [-0.001, 7.003, 6.493], [-0.001, 11.671, 6.493], [-3.498, 9.337, 7.821], [-3.498, 14.005, 7.821], [-8.166, 14.005, 7.821], [1.17, 4.668, 7.821], [1.17, 9.337, 7.821], [-1.171, 9.336, 7.821], [-5.84, 9.336, 7.821], [-5.84, 14.005, 7.821], [3.497, 4.668, 7.821], [-1.171, 4.668, 7.821], [-2.335, 11.671, 7.857], [-7.003, 11.671, 7.857], [2.334, 2.334, 7.857], [2.334, 7.002, 7.857], [-2.335, 7.002, 7.857], [-4.668, 11.671, 8.978], [-4.668, 16.34, 8.978], [0.0, 2.334, 8.978], [-0.0, 7.003, 8.978], [-4.668, 7.003, 8.978], [-2.338, 12.842, 10.153], [-7.006, 12.832, 10.17], [2.333, 3.512, 10.142], [-2.336, 3.489, 10.189], [-2.33, 8.176, 10.141], [-2.335, 10.498, 10.148], [-7.008, 10.505, 10.168], [-7.009, 15.16, 10.137], [2.332, 5.846, 10.183], [-2.337, 5.823, 10.144], [-4.664, 9.338, 10.138], [-4.677, 14.005, 10.15], [0.001, -0.001, 10.145], [-0.002, 4.669, 10.15], [-0.003, 9.334, 10.149], [-4.676, 11.672, 11.405], [-4.664, 16.339, 11.384], [-0.017, 2.331, 11.395], [0.013, 7.009, 11.401], [-4.672, 7.0, 11.37], [-3.543, 9.343, 12.506], [-3.531, 13.989, 12.477], [-8.255, 14.031, 12.53], [1.156, 4.658, 12.487], [1.094, 9.361, 12.5], [-1.094, 9.311, 12.518], [-5.812, 9.338, 12.422], [-5.813, 14.001, 12.501], [3.573, 4.635, 12.469], [-1.163, 4.69, 12.476], [-2.326, 11.658, 12.476], [-7.021, 11.675, 12.541], [2.331, 2.324, 12.43], [2.331, 7.003, 12.607], [-2.343, 7.013, 12.44], [-4.653, 11.684, 13.554], [-4.722, 16.189, 13.545], [0.057, 2.512, 13.557], [-0.064, 6.842, 13.569], [-4.654, 7.107, 13.515], [-3.01, 17.317, 15.534], [0.428, 18.395, 15.718], [-0.743, 14.346, 15.586], [-6.069, 19.555, 15.45], [-2.314, 20.793, 15.509], [-8.298, 22.531, 15.61], [-4.851, 23.336, 15.766], [-6.593, 29.483, 15.431], [-7.217, 25.973, 15.514], [-1.822, 18.572, 18.974], [-2.837, 14.955, 18.981], [0.751, 15.953, 18.831], [-4.453, 21.105, 18.831], [-5.476, 17.493, 18.815], [-7.02, 23.751, 19.006], [-3.384, 24.776, 18.904], [-9.635, 26.291, 18.8], [-5.999, 27.357, 18.875], [-0.353, 20.018, 22.134], [-1.391, 16.388, 22.134], [-2.428, 12.756, 22.134], [-2.947, 22.612, 22.134], [-3.984, 18.981, 22.134], [-5.54, 25.206, 22.134], [-6.578, 21.575, 22.134], [-8.134, 27.799, 22.134], [-9.171, 24.168, 22.134], [-3.466, 16.906, 25.337], [0.166, 17.944, 25.337], [-0.872, 14.313, 25.337], [-6.059, 19.5, 25.337], [-2.428, 20.537, 25.337], [-8.653, 22.093, 25.337], [-5.022, 23.131, 25.337], [-6.578, 29.355, 25.337], [-7.615, 25.724, 25.337]]}, "structure_relaxed_by_DFT": {"cell_angstrom": [[4.668, 4.668, 0.0], [-9.337, 14.005, 0.0], [0.0, 0.0, 30.837]], "elements": ["V", "V", "V", "V", "V", "V", "V", "V", "V", "V", "Si", "Si", "Si", "Si", "Si", "V", "V", "V", "V", "V", "V", "V", "V", "V", "V", "V", "V", "V", "V", "V", "Si", "Si", "Si", "Si", "Si", "V", "V", "V", "V", "V", "V", "V", "V", "V", "V", "V", "V", "V", "V", "V", "Si", "Si", "Si", "Si", "Si", "V", "V", "V", "V", "V", "V", "V", "V", "V", "V", "V", "V", "V", "V", "V", "Si", "Si", "Si", "Si", "Si", "V", "V", "V", "V", "V", "Ca", "Ca", "Ca", "Ca", "Ca", "Ca", "Ca", "Ca", "Ca", "Ca", "Ca", "Ca", "Ca", "Ca", "Ca", "Ca", "Ca", "Ca", "Ca", "Ca", "Ca", "Ca", "Ca", "Ca", "Ca", "Ca", "Ca", "Ca", "Ca", "Ca", "Ca", "Ca", "Ca", "Ca", "Ca", "Ca"], "positions_angstrom": [[-2.335, 12.852, 5.627], [-7.003, 12.852, 5.627], [2.333, 3.515, 5.627], [-2.335, 3.515, 5.627], [-2.335, 8.184, 5.627], [-2.335, 10.489, 5.628], [-2.335, 15.158, 5.628], [-7.004, 15.158, 5.628], [2.333, 5.821, 5.628], [-2.335, 5.821, 5.628], [-4.669, 9.337, 5.5], [-4.669, 14.005, 5.5], [4.667, 4.668, 5.5], [-0.001, 4.668, 5.5], [-0.001, 9.337, 5.5], [-4.67, 11.671, 6.493], [-4.67, 16.34, 6.493], [-0.001, 2.334, 6.493], [-0.001, 7.003, 6.493], [-0.001, 11.671, 6.493], [-3.498, 9.337, 7.821], [-3.498, 14.005, 7.821], [-8.166, 14.005, 7.821], [1.17, 4.668, 7.821], [1.17, 9.337, 7.821], [-1.171, 9.336, 7.821], [-5.84, 9.336, 7.821], [-5.84, 14.005, 7.821], [3.497, 4.668, 7.821], [-1.171, 4.668, 7.821], [-2.335, 11.671, 7.857], [-7.003, 11.671, 7.857], [2.334, 2.334, 7.857], [2.334, 7.002, 7.857], [-2.335, 7.002, 7.857], [-4.668, 11.671, 8.978], [-4.668, 16.34, 8.978], [0.0, 2.334, 8.978], [0.0, 7.003, 8.978], [-4.668, 7.003, 8.978], [-2.332, 12.837, 10.136], [-7.005, 12.825, 10.138], [2.332, 3.5, 10.132], [-2.335, 3.49, 10.148], [-2.338, 8.16, 10.132], [-2.334, 10.51, 10.133], [-7.01, 10.503, 10.142], [-7.002, 15.174, 10.13], [2.33, 5.843, 10.145], [-2.338, 5.833, 10.136], [-4.657, 9.336, 10.131], [-4.679, 14.003, 10.14], [0.005, -0.001, 10.129], [-0.001, 4.667, 10.14], [-0.01, 9.332, 10.135], [-4.675, 11.665, 11.381], [-4.675, 16.347, 11.343], [-0.014, 2.31, 11.358], [-0.004, 7.018, 11.371], [-4.676, 6.99, 11.337], [-3.542, 9.34, 12.496], [-3.525, 13.99, 12.454], [-8.245, 14.035, 12.49], [1.162, 4.663, 12.471], [1.099, 9.359, 12.448], [-1.107, 9.298, 12.498], [-5.817, 9.338, 12.413], [-5.828, 13.999, 12.487], [3.559, 4.628, 12.432], [-1.184, 4.669, 12.455], [-2.316, 11.641, 12.426], [-7.036, 11.685, 12.463], [2.33, 2.321, 12.391], [2.33, 6.992, 12.52], [-2.356, 7.014, 12.407], [-4.662, 11.698, 13.5], [-4.728, 16.129, 13.497], [0.045, 2.568, 13.5], [-0.054, 6.768, 13.514], [-4.661, 7.157, 13.489], [-2.95, 17.294, 15.464], [0.404, 18.429, 15.704], [-0.7, 14.307, 15.594], [-6.041, 19.578, 15.446], [-2.327, 20.786, 15.486], [-8.306, 22.581, 15.554], [-4.8, 23.342, 15.781], [-6.653, 29.501, 15.426], [-7.171, 25.986, 15.492], [-1.815, 18.571, 18.944], [-2.808, 14.943, 18.943], [0.781, 15.974, 18.787], [-4.409, 21.125, 18.796], [-5.44, 17.493, 18.756], [-6.988, 23.756, 18.974], [-3.34, 24.804, 18.873], [-9.592, 26.297, 18.745], [-5.971, 27.374, 18.861], [-0.34, 20.031, 22.11], [-1.378, 16.4, 22.11], [-2.415, 12.769, 22.11], [-2.934, 22.624, 22.11], [-3.971, 18.993, 22.11], [-5.527, 25.218, 22.11], [-6.565, 21.587, 22.11], [-8.121, 27.811, 22.11], [-9.158, 24.18, 22.11], [-3.452, 16.918, 25.313], [0.179, 17.956, 25.313], [-0.859, 14.325, 25.313], [-6.046, 19.512, 25.313], [-2.415, 20.549, 25.313], [-8.64, 22.106, 25.313], [-5.008, 23.143, 25.313], [-6.565, 29.367, 25.313], [-7.602, 25.736, 25.313]]}, "work_of_adhesion_is_capped": "The calculated work to part is larger than the metal's own work of cohesion, so the work of adhesion is the latter. The work to part is the interface's, and a margin of under about 0.1 J/m² doesn't settle which would break first.", "notes_on_the_results": {"known_limit": "The work to part is the strained film's, while the metal's surface energy is the unstrained one. The contact angle, the cap on the work of adhesion and any interface energy therefore mix the two, and may be biased where the strain changes the film's area by over 5%, as it does in this cell. The size of that bias wasn't calculated. "}, "run_times": ["search of a film's placings with PET-MAD (116 atoms): 95 s on 16 vCPUs (AMD EPYC).", "r²SCAN+rVV10 relaxation of a slab, 5 runs (36 to 116 atoms): 21 to 267 s each on 16 vCPUs (AMD EPYC, Intel Xeon)."]}